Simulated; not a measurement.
{"formula": "Mn2NbSe6", "space_group": "C2/m", "property": "vacancy", "of": {"defect": "Nb vacancy", "charge": 0}, "method": {"name": "r²SCAN+rVV10 supercell, relaxed in a fixed cell", "program": "dft", "known_error": "In 25 pure metals the vacancy's energy was 0.3 eV from the measured one on average and up to 1.1 eV off; no alloy or metallic compound was checked, and of magnetic compounds only two oxides, whose O vacancies were 0.3 and 0.9 eV too high."}, "notes": ["It is in a ferromagnetic supercell of 54 atoms that repeats every 10.7 Å.", "In the compound the chemical potential of Nb is at most its element's, and wherever it is lower, the vacancy costs less by as much.", "The remaining notes are on the crystal's structure and ground state.", "Without a U, r²SCAN+rVV10 can turn an insulating sulfide or selenide with moments into a metal, as r²SCAN did GaV₄S₈ in our tests, though most such metals had no gap in HSE06 either.", "r²SCAN+rVV10 can give a metal moments that are too large, or that the real one lacks, and can choose the wrong order."], "structure": {"cell": {"a": 13.425, "b": 3.561, "c": 8.561, "beta": 106.36}, "sites": [["Mn", "4i", 0.3322, 0, 0.6672], ["Nb", "2a", 0, 0, 0], ["Se", "4i", 0.1448, 0, 0.5235], ["Se", "4i", 0.1967, 0, 0.1415], ["Se", "4i", 0.4735, 0, 0.2061]], "relaxed_in": "r²SCAN+rVV10", "starting_structure": "a calculated one from the Alexandria database"}, "values": {"formation_energy_with_its_atom_put_in_its_element_eV": 4.05, "the_same_with_no_atom_moved_eV": 4.68, "element_as": "bcc Nb (space group Im-3m)", "change_of_net_moment_muB": -4.3}, "ground_state": {"method": "r²SCAN+rVV10", "program": "dft", "energy_above_hull_meV_per_atom": 43, "magnetic_order": "ferromagnetic"}, "notes_on_the_results": {"notes": ["Relaxing moves the nearest atoms: 6 Se by 0.04 Å outwards on average.", "A learned potential (PET-OMat) gave DFT its first guess. It finds the crystal itself ready to distort, which may be its own error, so it didn't look for other minima, and one may be lower. From the undistorted crystal, DFT reached the same energy."]}, "run_times": {"this_property": ["The learned potential PET-OMat, relaxations of a supercell with a vacancy (53 atoms, 1 defect position): 40 s on 16 vCPUs (AMD EPYC).", "r²SCAN+rVV10 relaxation in a fixed cell, 3 runs (16 k-points, spin-polarised): from 73 s (53 atoms, 6 steps) to 1.9 min (53 atoms, 7 steps) on 16 vCPUs, summing to 5.0 min.", "r²SCAN+rVV10 single point, 3 runs (spin-polarised): from 39 s (53 atoms, 16 k-points) to 3.4 min (53 atoms, 144 k-points) on 16 vCPUs, summing to 6.2 min.", "r²SCAN+rVV10 single point (9 atoms, 96 k-points, spin-polarised): 25 s on 4 vCPUs (Intel Xeon).", "Together these used 3.2 vCPU-hours.", "Its runs, timed or not, include those on the perfect crystal, but not any shared ones behind its element's energy."]}}